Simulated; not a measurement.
{"series": "on several surfaces: first AlEt₃ monomer binds at X–H and loses Et as C₂H₆; then the grafted group loses Et as C₂H₆ to another X–H; and in this step the grafted group loses Et as C₂H₆ to another X–H", "what_changes": "the surface", "about": "These values are gathered from the members' own records, and the series may have further members that aren't given here. A pair of members is compared in the methods that have both. The methods disagree on it if two put it in opposite orders, each by more than any stated margin, and it's otherwise too close to tell if one is within that margin. Signs are counted likewise. A percentage is null where the mean size is within the margin. Agreement between methods doesn't show that they're right.", "quantities": [{"quantity": "the barrier from the lowest earlier minimum on the surface to the saddle, in eV", "methods_and_checks": [{"for": ["amorphous SiO₂ with 4.1 OH per nm²"], "about": "Plane-wave PAW DFT on slabs in the DFT code, with no zero-point terms. A learned potential proposed the structures, r²SCAN+rVV10 converged them, and any other method is a single point on those. This sort of step missed our check against measurements. Against 4 measured apparent activation energies, of silanes with silica's OH and of water with Al–CH₃, with zero-point terms added, r²SCAN+rVV10 was off by 0.27 eV on average (31% of their mean size), and too low in 2. On the same structures the error was 0.26 eV (30%) in HSE06-D3(BJ), 0.28 eV (33%) in rev-vdW-DF2, 0.48 eV (56%) in RPBE. Of 5 differences over 0.3 eV between those cases, r²SCAN+rVV10 had the right sign in 3, and was off by 0.45 eV (55%) on average. One reference was measured in supercritical CO₂, and one is our slope through two measured rates. No barrier of a metal precursor, or on a nitride, was checked. As a rough test of energies, one molecule's ligand exchanges in r²SCAN+rVV10 released this share of a whole cycle's measured heat, which includes the film's condensation: 72% for Al₂O₃. RPBE has no dispersion term, so can put a state that dispersion binds, as it does a large adsorbed molecule, far too high. The methods' agreement is therefore also counted without it. A value “on a cluster” is a hybrid's on the slab, corrected to the named method on a cluster that is cut from it, and so isn't independent of that hybrid's."}, {"for": ["hydroxylated α-Al₂O₃(0001), with 15.3 bridging OH per nm²"], "about": "Plane-wave PAW DFT on slabs in the DFT code, with no zero-point terms. A learned potential proposed the structures, r²SCAN+rVV10 converged them, and any other method is a single point on those. This sort of step missed our check against measurements. Against 4 measured apparent activation energies, of silanes with silica's OH and of water with Al–CH₃, with zero-point terms added, r²SCAN+rVV10 was off by 0.27 eV on average (31% of their mean size), and too low in 2. On the same structures the error was 0.26 eV (30%) in HSE06-D3(BJ), 0.28 eV (33%) in rev-vdW-DF2, 0.48 eV (56%) in RPBE. Of 5 differences over 0.3 eV between those cases, r²SCAN+rVV10 had the right sign in 3, and was off by 0.45 eV (55%) on average. One reference was measured in supercritical CO₂, and one is our slope through two measured rates. No barrier of a metal precursor, or on a nitride, was checked. As a rough test of energies, one molecule's ligand exchanges in r²SCAN+rVV10 released this share of a whole cycle's measured heat, which includes the film's condensation: 72% for Al₂O₃. RPBE has no dispersion term, so can put a state that dispersion binds, as it does a large adsorbed molecule, far too high. The methods' agreement is therefore also counted without it."}], "members": [{"member": "amorphous SiO₂ with 4.1 OH per nm²", "note": "Its own record lists a doubt. Its step draws two distant sites together, and its energies may be far lower at a closer pair. Its first exchange was kept to paired silanols, and so may be at another site than that exchange's own record has. It lies at whichever site of one amorphous patch its own search chose, so a difference from another member can be that of their sites.", "r²SCAN+rVV10": 1.29, "CCSD(T) on a cluster": 1.6, "HSE06-D3(BJ)": 1.44, "rev-vdW-DF2": 1.38, "RPBE": 1.29, "ωB97M-V": 1.56}, {"member": "hydroxylated α-Al₂O₃(0001), with 15.3 bridging OH per nm²", "r²SCAN+rVV10": 1.04, "HSE06-D3(BJ)": 1.09, "rev-vdW-DF2": 1.02, "RPBE": 1.11, "ωB97M-V": 1.21}], "agreement": {"margin": 0.03, "all methods but CCSD(T) on a cluster and RPBE": {"on_each_member's_sign": {"agree": 2, "disagree": 0}, "on_each_pair's_order": {"agree": 1, "disagree": 0}}, "all methods": {"on_each_member's_sign": {"agree": 2, "disagree": 0}, "on_each_pair's_order": {"agree": 1, "disagree": 0}}, "HSE06-D3(BJ) against r²SCAN+rVV10": {"on_each_member's_sign": {"agree": 2, "disagree": 0}, "on_each_pair's_order": {"agree": 1, "disagree": 0}, "mean_difference": 0.1, "mean_absolute_difference_as_percent_of_the_mean_size": 8.6, "mean_absolute_difference_in_changes_between_members_as_percent_of_their_mean_size": 40.0}, "rev-vdW-DF2 against r²SCAN+rVV10": {"on_each_member's_sign": {"agree": 2, "disagree": 0}, "on_each_pair's_order": {"agree": 1, "disagree": 0}, "mean_difference": 0.035, "mean_absolute_difference_as_percent_of_the_mean_size": 4.7, "mean_absolute_difference_in_changes_between_members_as_percent_of_their_mean_size": 44.0}, "ωB97M-V against r²SCAN+rVV10": {"on_each_member's_sign": {"agree": 2, "disagree": 0}, "on_each_pair's_order": {"agree": 1, "disagree": 0}, "mean_difference": 0.22, "mean_absolute_difference_as_percent_of_the_mean_size": 18.9, "mean_absolute_difference_in_changes_between_members_as_percent_of_their_mean_size": 40.0}, "RPBE against r²SCAN+rVV10": {"on_each_member's_sign": {"agree": 2, "disagree": 0}, "on_each_pair's_order": {"agree": 1, "disagree": 0}, "mean_difference": 0.035, "mean_absolute_difference_as_percent_of_the_mean_size": 3.0, "mean_absolute_difference_in_changes_between_members_as_percent_of_their_mean_size": 28.0}}}, {"quantity": "the largest rise on the whole way from the reactants to the products, any desorption included, in eV", "methods_and_checks": [{"for": ["amorphous SiO₂ with 4.1 OH per nm²"], "about": "Plane-wave PAW DFT on slabs in the DFT code, with no zero-point terms. A learned potential proposed the structures, r²SCAN+rVV10 converged them, and any other method is a single point on those. This sort of step missed our check against measurements. Against 4 measured apparent activation energies, of silanes with silica's OH and of water with Al–CH₃, with zero-point terms added, r²SCAN+rVV10 was off by 0.27 eV on average (31% of their mean size), and too low in 2. On the same structures the error was 0.26 eV (30%) in HSE06-D3(BJ), 0.28 eV (33%) in rev-vdW-DF2, 0.48 eV (56%) in RPBE. Of 5 differences over 0.3 eV between those cases, r²SCAN+rVV10 had the right sign in 3, and was off by 0.45 eV (55%) on average. One reference was measured in supercritical CO₂, and one is our slope through two measured rates. No barrier of a metal precursor, or on a nitride, was checked. As a rough test of energies, one molecule's ligand exchanges in r²SCAN+rVV10 released this share of a whole cycle's measured heat, which includes the film's condensation: 72% for Al₂O₃. RPBE has no dispersion term, so can put a state that dispersion binds, as it does a large adsorbed molecule, far too high. The methods' agreement is therefore also counted without it. A value “on a cluster” is a hybrid's on the slab, corrected to the named method on a cluster that is cut from it, and so isn't independent of that hybrid's."}, {"for": ["hydroxylated α-Al₂O₃(0001), with 15.3 bridging OH per nm²"], "about": "Plane-wave PAW DFT on slabs in the DFT code, with no zero-point terms. A learned potential proposed the structures, r²SCAN+rVV10 converged them, and any other method is a single point on those. This sort of step missed our check against measurements. Against 4 measured apparent activation energies, of silanes with silica's OH and of water with Al–CH₃, with zero-point terms added, r²SCAN+rVV10 was off by 0.27 eV on average (31% of their mean size), and too low in 2. On the same structures the error was 0.26 eV (30%) in HSE06-D3(BJ), 0.28 eV (33%) in rev-vdW-DF2, 0.48 eV (56%) in RPBE. Of 5 differences over 0.3 eV between those cases, r²SCAN+rVV10 had the right sign in 3, and was off by 0.45 eV (55%) on average. One reference was measured in supercritical CO₂, and one is our slope through two measured rates. No barrier of a metal precursor, or on a nitride, was checked. As a rough test of energies, one molecule's ligand exchanges in r²SCAN+rVV10 released this share of a whole cycle's measured heat, which includes the film's condensation: 72% for Al₂O₃. RPBE has no dispersion term, so can put a state that dispersion binds, as it does a large adsorbed molecule, far too high. The methods' agreement is therefore also counted without it."}], "members": [{"member": "amorphous SiO₂ with 4.1 OH per nm²", "note": "Its own record lists a doubt. Its step draws two distant sites together, and its energies may be far lower at a closer pair. Its first exchange was kept to paired silanols, and so may be at another site than that exchange's own record has. It lies at whichever site of one amorphous patch its own search chose, so a difference from another member can be that of their sites.", "r²SCAN+rVV10": 1.29, "CCSD(T) on a cluster": 1.6, "HSE06-D3(BJ)": 1.44, "rev-vdW-DF2": 1.38, "RPBE": 1.29, "ωB97M-V": 1.56}, {"member": "hydroxylated α-Al₂O₃(0001), with 15.3 bridging OH per nm²", "r²SCAN+rVV10": 1.04, "HSE06-D3(BJ)": 1.09, "rev-vdW-DF2": 1.02, "RPBE": 1.11, "ωB97M-V": 1.21}], "agreement": {"margin": 0.03, "all methods but CCSD(T) on a cluster and RPBE": {"on_each_member's_sign": {"agree": 2, "disagree": 0}, "on_each_pair's_order": {"agree": 1, "disagree": 0}}, "all methods": {"on_each_member's_sign": {"agree": 2, "disagree": 0}, "on_each_pair's_order": {"agree": 1, "disagree": 0}}, "HSE06-D3(BJ) against r²SCAN+rVV10": {"on_each_member's_sign": {"agree": 2, "disagree": 0}, "on_each_pair's_order": {"agree": 1, "disagree": 0}, "mean_difference": 0.1, "mean_absolute_difference_as_percent_of_the_mean_size": 8.6, "mean_absolute_difference_in_changes_between_members_as_percent_of_their_mean_size": 40.0}, "rev-vdW-DF2 against r²SCAN+rVV10": {"on_each_member's_sign": {"agree": 2, "disagree": 0}, "on_each_pair's_order": {"agree": 1, "disagree": 0}, "mean_difference": 0.035, "mean_absolute_difference_as_percent_of_the_mean_size": 4.7, "mean_absolute_difference_in_changes_between_members_as_percent_of_their_mean_size": 44.0}, "ωB97M-V against r²SCAN+rVV10": {"on_each_member's_sign": {"agree": 2, "disagree": 0}, "on_each_pair's_order": {"agree": 1, "disagree": 0}, "mean_difference": 0.22, "mean_absolute_difference_as_percent_of_the_mean_size": 18.9, "mean_absolute_difference_in_changes_between_members_as_percent_of_their_mean_size": 40.0}, "RPBE against r²SCAN+rVV10": {"on_each_member's_sign": {"agree": 2, "disagree": 0}, "on_each_pair's_order": {"agree": 1, "disagree": 0}, "mean_difference": 0.035, "mean_absolute_difference_as_percent_of_the_mean_size": 3.0, "mean_absolute_difference_in_changes_between_members_as_percent_of_their_mean_size": 28.0}}}, {"quantity": "the reaction energy, in eV", "methods_and_checks": [{"for": ["amorphous SiO₂ with 4.1 OH per nm²"], "about": "Plane-wave PAW DFT on slabs in the DFT code, with no zero-point terms. A learned potential proposed the structures, r²SCAN+rVV10 converged them, and any other method is a single point on those. This sort of step missed our check against measurements. Against 4 measured apparent activation energies, of silanes with silica's OH and of water with Al–CH₃, with zero-point terms added, r²SCAN+rVV10 was off by 0.27 eV on average (31% of their mean size), and too low in 2. On the same structures the error was 0.26 eV (30%) in HSE06-D3(BJ), 0.28 eV (33%) in rev-vdW-DF2, 0.48 eV (56%) in RPBE. Of 5 differences over 0.3 eV between those cases, r²SCAN+rVV10 had the right sign in 3, and was off by 0.45 eV (55%) on average. One reference was measured in supercritical CO₂, and one is our slope through two measured rates. No barrier of a metal precursor, or on a nitride, was checked. As a rough test of energies, one molecule's ligand exchanges in r²SCAN+rVV10 released this share of a whole cycle's measured heat, which includes the film's condensation: 72% for Al₂O₃. RPBE has no dispersion term, so can put a state that dispersion binds, as it does a large adsorbed molecule, far too high. The methods' agreement is therefore also counted without it. A value “on a cluster” is a hybrid's on the slab, corrected to the named method on a cluster that is cut from it, and so isn't independent of that hybrid's."}, {"for": ["hydroxylated α-Al₂O₃(0001), with 15.3 bridging OH per nm²"], "about": "Plane-wave PAW DFT on slabs in the DFT code, with no zero-point terms. A learned potential proposed the structures, r²SCAN+rVV10 converged them, and any other method is a single point on those. This sort of step missed our check against measurements. Against 4 measured apparent activation energies, of silanes with silica's OH and of water with Al–CH₃, with zero-point terms added, r²SCAN+rVV10 was off by 0.27 eV on average (31% of their mean size), and too low in 2. On the same structures the error was 0.26 eV (30%) in HSE06-D3(BJ), 0.28 eV (33%) in rev-vdW-DF2, 0.48 eV (56%) in RPBE. Of 5 differences over 0.3 eV between those cases, r²SCAN+rVV10 had the right sign in 3, and was off by 0.45 eV (55%) on average. One reference was measured in supercritical CO₂, and one is our slope through two measured rates. No barrier of a metal precursor, or on a nitride, was checked. As a rough test of energies, one molecule's ligand exchanges in r²SCAN+rVV10 released this share of a whole cycle's measured heat, which includes the film's condensation: 72% for Al₂O₃. RPBE has no dispersion term, so can put a state that dispersion binds, as it does a large adsorbed molecule, far too high. The methods' agreement is therefore also counted without it."}], "members": [{"member": "amorphous SiO₂ with 4.1 OH per nm²", "note": "Its own record lists a doubt. Its step draws two distant sites together, and its energies may be far lower at a closer pair. Its first exchange was kept to paired silanols, and so may be at another site than that exchange's own record has. It lies at whichever site of one amorphous patch its own search chose, so a difference from another member can be that of their sites.", "r²SCAN+rVV10": 0.03, "HSE06-D3(BJ)": 0.18, "rev-vdW-DF2": 0.04, "RPBE": -0.2, "ωB97M-V": 0.09}, {"member": "hydroxylated α-Al₂O₃(0001), with 15.3 bridging OH per nm²", "r²SCAN+rVV10": -0.03, "HSE06-D3(BJ)": -0.06, "rev-vdW-DF2": -0.07, "RPBE": -0.52, "ωB97M-V": -0.01}], "agreement": {"margin": 0.03, "all methods but RPBE": {"on_each_member's_sign": {"agree": 0, "disagree": 0, "too_close_to_tell": 2}, "on_each_pair's_order": {"agree": 1, "disagree": 0}}, "all methods": {"on_each_member's_sign": {"agree": 0, "disagree": 1, "too_close_to_tell": 1}, "on_each_pair's_order": {"agree": 1, "disagree": 0}}, "HSE06-D3(BJ) against r²SCAN+rVV10": {"on_each_member's_sign": {"agree": 0, "disagree": 0, "too_close_to_tell": 2}, "on_each_pair's_order": {"agree": 1, "disagree": 0}, "mean_difference": 0.06, "mean_absolute_difference_as_percent_of_the_mean_size": null, "mean_absolute_difference_in_changes_between_members_as_percent_of_their_mean_size": 300.0}, "rev-vdW-DF2 against r²SCAN+rVV10": {"on_each_member's_sign": {"agree": 0, "disagree": 0, "too_close_to_tell": 2}, "on_each_pair's_order": {"agree": 1, "disagree": 0}, "mean_difference": -0.015, "mean_absolute_difference_as_percent_of_the_mean_size": null, "mean_absolute_difference_in_changes_between_members_as_percent_of_their_mean_size": 83.3}, "ωB97M-V against r²SCAN+rVV10": {"on_each_member's_sign": {"agree": 0, "disagree": 0, "too_close_to_tell": 2}, "on_each_pair's_order": {"agree": 1, "disagree": 0}, "mean_difference": 0.04, "mean_absolute_difference_as_percent_of_the_mean_size": null, "mean_absolute_difference_in_changes_between_members_as_percent_of_their_mean_size": 66.7}, "RPBE against r²SCAN+rVV10": {"on_each_member's_sign": {"agree": 0, "disagree": 0, "too_close_to_tell": 2}, "on_each_pair's_order": {"agree": 1, "disagree": 0}, "mean_difference": -0.36, "mean_absolute_difference_as_percent_of_the_mean_size": null, "mean_absolute_difference_in_changes_between_members_as_percent_of_their_mean_size": 433.3}}}]}